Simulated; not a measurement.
{"formula": "MoRuZn", "space_group": "I4mm", "property": "Mössbauer parameters", "of": {"nucleus": "99Ru"}, "method": {"name": "r²SCAN", "program": "dft", "known_error": "In our tests its isomer shifts missed 11 measured ones by 0.06 mm/s on average, of a range of 1.9."}, "notes": ["The parameters are for atoms at rest. Velocities are for the γ ray of 89.4 keV. The coupling is eQVzz, for the excited level's tabulated quadrupole moment Q of +231 mb (Stone, IAEA, INDC(NDS)-0833, 2021).", "The isomer shift is against Ru metal, from the density at the nucleus by a straight line that is fitted to the measured shifts of 11 sites. Four of those are complex ions, which we calculated in salts of our own choice. We haven't compared this nucleus's calculated couplings with measured ones."], "structure": {"cell": {"a": 3.049, "c": 9.197}, "sites": [["Mo", "2a", 0, 0, 0], ["Ru", "2a", 0, 0, 0.3467], ["Zn", "2a", 0, 0, 0.6795]], "relaxed_in": "r²SCAN", "starting_structure": "a calculated one from the Alexandria database"}, "values": {"sites": {"Ru": {"isomer_shift_mm_per_s": -0.13, "quadrupole_coupling_mm_per_s": -0.39, "Vzz_1e21_V_per_m2": -5.03, "asymmetry": 0, "Vzz_axis": "along c"}}}, "ground_state": {"method": "r²SCAN", "program": "dft", "energy_above_hull_meV_per_atom": 81, "magnetic_order": "none"}, "notes_on_the_results": {"notes": ["By Löwdin's projections, Ru's d orbitals hold 7.44 electrons, and dxy + dx²−y² − (dxz + dyz)/2 − dz² is −0.10, with z along the axis of Vzz. These counts move charge from anions to cations, so they compare only between sites with like neighbours, and to about 0.03 electron. A positive imbalance makes Vzz more positive, but uneven p orbitals, which aren't counted, often outweigh it."]}, "run_times": {"this_property": ["r²SCAN single point with electric field gradients (3 atoms, 24,696 k-points): 27 s on 16 vCPUs (Intel Xeon).", "r²SCAN single point with electric field gradients (3 atoms, 9,600 k-points): 38 s on 4 vCPUs (Intel Xeon).", "r²SCAN single point (3 atoms, 5,400 k-points): 33 s on 4 vCPUs (Intel Xeon).", "Together these used 12 vCPU-minutes."]}}